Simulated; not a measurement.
{"formula": "BaCa6Mg", "space_group": "R-3m", "property": "optical response and colour of a metal", "method": {"name": "r²SCAN", "program": "dft", "known_error": "In our tests on 21 metals, its reflectance near 633 nm missed the measured one by 4 percentage points in the median, but by 19 to 28 in copper, TiN and AuAl₂, and in an earlier test by 38 in VN."}, "notes": ["The spectrum is that of independent particles, without local fields or spin–orbit coupling. The free electrons' damping isn't calculated, but taken as 0.1 eV. The transitions between bands are smeared by 0.1 eV, and their lifetimes, which would smooth peaks and dips, are left out.", "A reflectance is a flat surface's at normal incidence, and the colour is that of its mirror reflection in daylight. They and ε are means over polarisations. The film is free-standing and has that mean ε, and the sunlight is AM1.5G. The sphere is far smaller than the wavelength, and a value for a range is a mean over photon energy.", "The lowest plasmon is taken as the first energy at which ε₁ rises through zero with an ε₂ under 2, or under 5 if that zero is sharp. The strongest peak of energy loss can lie far higher."], "values": {"unscreened_plasma_energy_of_free_electrons_eV": 2.6, "least_unscreened_plasma_energy_over_polarisations_eV": 2.21, "polarisation_of_plasmon_and_onset": "along c", "lowest_plasmon_eV": 4.15, "interband_onset_eV": null, "width_of_clear_window_above_plasmon_eV": 0.0, "reflectance_percent": {"450 nm": 64, "550 nm": 69, "633 nm": 73, "650 nm": 74}, "permittivity_at_633_nm": {"ε1": -9.0, "ε2": 5.6}, "interband_ε2": {"0.5 eV": 93, "0.75 eV": 48, "1 eV": 26, "1.25 eV": 16, "1.5 eV": 10, "2 eV": 5.2, "3 eV": 2.1, "5 eV": 2.8}, "plasmonic_quality_−ε1/ε2_at_633_nm": 1.6, "colour_CIELAB": {"L*": 87, "a*": 0, "b*": 4, "C*": 5}, "sunlight_absorbed_by_an_opaque_piece_percent": 27, "daylight_through_a_10_nm_film_percent": 57, "width_of_hyperbolic_range_eV": 0.0, "absorption_of_a_small_sphere_in_water_um2_per_um3": {"400 to 700 nm": 68, "700 to 1350 nm": 5.6}, "mean_interband_ε2_from_800_to_2500_nm": 33}, "structure": {"cell": {"a": 6.208, "c": 30.473}, "sites": [["Ba", "3a", 0, 0, 0], ["Ca", "6c", 0, 0, 0.1319], ["Ca", "6c", 0, 0, 0.2526], ["Ca", "6c", 0, 0, 0.3852], ["Mg", "3b", 0, 0, 0.5]], "relaxed_in": "r²SCAN", "starting_structure": "a calculated one from the Alexandria database"}, "ground_state": {"method": "r²SCAN", "program": "dft", "energy_above_hull_meV_per_atom": 73, "magnetic_order": "none"}, "notes_on_the_results": {"notes": ["The free electrons' plasma energy is 2.60 eV (2.2 across c and 3.2 along c). The plasmon is given for light polarised along c, where the crystal conducts best. With the transitions between bands, the lowest plasmon lies at 4.15 eV, where that polarisation's ε₁ rises through zero and ε₂, with the free electrons' part, is 1.9. By axis, the lowest plasmons are: none under 8 eV (a zero at 0.21 eV is too damped) across c and 4.15 eV along c.", "Up to 8 eV, the mean ε₂ of the transitions between bands has a local peak of 3.1 at 4.7 eV. For light polarised along c, the ε₂ of the transitions between bands is already over 1 at 0.3 eV, the lowest energy that is looked at, so no onset is given. It is over 1 at the plasmon, so no clear window, in which it would stay under 1, opens there.", "At 633 nm, depending on the polarisation, it reflects 72% across c and 75% along c, a contrast of 2 points by the unrounded values.", "Between 0.5 and 5 eV, a small sphere of it in water absorbs with its most prominent peak at 2.93 eV, where its cross-section for each volume is 137 μm² per μm³ and ε is −2.9 + 1.9i for the polarisation that absorbs most. The sphere's plasmon needs ε₁ near −3.5 and a small ε₂.", "From 4.15 eV to 4.60 eV, ε₁ is negative for one polarisation and positive for another. But to count as hyperbolic it has to be larger in size than ε₂ in both, and no such range is 0.05 eV wide. Within that stretch it comes nearest at 4.38 eV, where ε is −0.33 + 2.8i across c and 0.30 + 2.6i along c."]}, "run_times": {"this_property": ["r²SCAN single point with independent-particle optics (8 atoms, 196 k-points, 165 bands, k·p interpolation between the k-points): 86 s on 4 vCPUs (AMD EPYC)."]}}